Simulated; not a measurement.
{"formula": "CsOH·3H2O", "space_group": "P2_1/c", "property": "point defect", "of": {"defect": "O vacancy", "site": ["O", "4e", 0.3042, 0.5345, 0.111]}, "method": {"name": "DD-RSH-CAM supercell at one k-point, with the atoms held where r²SCAN+rVV10 left them after a search in PBEsol, and corrected for its size", "program": "VASP 6.6.1, with our DFT code for the band gap and the permittivities, and pydefect 0.10.1 for the correction", "known_error": "Seven anion vacancies' levels were 0.2 eV from measured ones on average."}, "notes": ["In our tests on nine oxides of Zn, Cd or main-group metals, DD-RSH-CAM's gap was always wider than the measured one, by 0.7 eV on average. So this gap may be too wide, and levels may lie nearer one edge or both than is given.", "The remaining notes are on the crystal's structure and ground state.", "The gap in r²SCAN+rVV10 is typically 20 to 30% too narrow, by our tests."], "caution": "Some of these results are doubtful; see the notes after them.", "values": {"host_band_gap_eV": 9.53, "stable_charges": [2, 0], "further_charges_may_be_stable": true, "transition_levels": [{"charges": "+2/0", "above_valence_band_eV": 6.22, "below_conduction_band_eV": 3.31}]}, "structure": {"cell": {"a": 8.597, "b": 5.923, "c": 12.125, "beta": 127.78}, "sites": [["Cs", "4e", 0.1822, 0.1578, 0.2428], ["O", "4e", 0.002, 0.7067, 0.0973], ["O", "4e", 0.2696, 0.6281, 0.4361], ["O", "4e", 0.3042, 0.5345, 0.111], ["O", "4e", 0.4957, 0.1831, 0.1369], ["H", "4e", 0.1129, 0.1207, 0.4807], ["H", "4e", 0.1152, 0.6448, 0.1048], ["H", "4e", 0.3013, 0.6491, 0.0518], ["H", "4e", 0.3419, 0.5129, 0.5102], ["H", "4e", 0.3532, 0.6577, 0.4073], ["H", "4e", 0.4294, 0.6295, 0.263], ["H", "4e", 0.4235, 0.1724, 0.6268]], "relaxed_in": "r²SCAN+rVV10", "starting_structure": "a measured one from the Crystallography Open Database"}, "ground_state": {"method": "r²SCAN+rVV10", "program": "our DFT code", "energy_above_hull_meV_per_atom": 0, "magnetic_order": "none"}, "notes_on_the_results": {"notes": ["Charges from +2 to 0 were calculated, in a supercell of 96 atoms whose images lie 10.4 Å apart. There, at one mean-value k-point, away from Γ, VASP relaxed seven defect structures with PBEsol, and then, with r²SCAN+rVV10, the best at each charge that the defect held. A relaxation stops, often at its first step in the second functional, once it is predicted to gain under 4 meV more in the first or 8 meV in the second, and that gain is counted. One that runs out of steps may have up to 50 meV left. The size correction (after Kumagai and Oba) uses a static permittivity of 6.7 to 7.7 by axis. Of two sites it is on the one that is lowest at a charge of +2, by 0.88 eV in PBEsol. Its other charges were started only there, and on another site its levels may differ. Of the four sites that O has, only three were calculated.", "VASP then ran DD-RSH-CAM on three of the defect's structures and on the perfect cell, with the atoms held. Those are the states that were stable in r²SCAN or might become so, and the hybrid hasn't tested any other charge. The valence-band top is the perfect cell's highest level, moved by r²SCAN's step from its k-point to the true top, and the gap of 9.5 eV is DD-RSH-CAM's by our DFT code. DD-RSH-CAM's share of exact exchange falls from 100% at short range to 43% at long range, which is the inverse of the crystal's electronic permittivity, and is half way between at 0.4 Å.", "As the Fermi level rises through the gap, the defect's charge goes from +2 to 0. (+2/0) lies 6.22 eV above the valence-band top and 3.31 eV below the conduction-band bottom. It takes more than one electron at once (negative U), and there the charge +1 lies 1.11 eV higher. No negative state was found to be stable in the gap.", "Counting from the valence-band top, the study from r²SCAN+rVV10's energies, in HSE06's gap of 6.5 eV, has (+2/0) at 3.91 eV. That puts (+2/0) 2.60 eV below HSE06's conduction-band bottom.", "At a charge of +2, one O atom nearby moves 1.2 Å, to lie between two empty sites, and then has 1 H at 0.97 Å, while one other O atom moves 0.6 Å towards the site. At a charge of 0, one H atom nearby moves 1.2 Å, into the empty site, and then has 4 H at 1.46 to 1.57 Å.", "At a charge of +2, DD-RSH-CAM leaves a force of 2.3 eV/Å, net of any in the perfect cell, on an atom, so that state might gain up to some tenths of an eV by relaxing.", "It didn't settle on every site, so a lower one may have been missed. No run was made at a negative charge, since the search stops where PBEsol shows no level of the defect's own for more electrons, so such a state isn't ruled out.", "At a charge of 0 it has in effect become H on O's site beside a vacancy of H. No barrier to that change was calculated, so a plain vacancy may persist, with other levels. Only the nearest neighbours are listed, so longer bonds may be left out.", "The remaining notes are on the crystal's structure and ground state.", "Its volume ends 6% smaller than in the measured structure from which it began. The calculation leaves out thermal and zero-point expansion."]}, "run_times": {"this_property": ["Our DFT code, r²SCAN DFPT permittivity and Born charges with their ground state (48 atoms, 24 k-points, further k-points of its own for the field's response): 58 s on 16 vCPUs (Intel Xeon).", "Our DFT code, RPA@r²SCAN dielectric matrix at one q-point with its ground state (48 atoms, 2 k-points, 2,036 empty bands, 150 eV screening cutoff): 73 s on 16 vCPUs (AMD EPYC).", "Our DFT code, DD-RSH-CAM single point (48 atoms, 12 k-points): 74 s on 16 vCPUs (AMD EPYC).", "Our DFT code, DD-RSH-CAM's screened stand-in single point with band energies (48 atoms, 12 k-points, bands at 2 k-points): 1.7 min on 16 vCPUs (AMD EPYC).", "Our DFT code, r²SCAN single point, 2 runs (48 atoms): 7 s (24 k-points) and 13 s (80 k-points) on 16 vCPUs (AMD EPYC).", "Our DFT code, r²SCAN single point with band energies, 2 runs (48 atoms, 24 k-points): 8 s (bands at 21 k-points) and 16 s (bands at 72 k-points) on 16 vCPUs (AMD EPYC).", "Our DFT code, HSE06 single point with band energies (48 atoms, 12 k-points, bands at 2 k-points): 1.9 min on 16 vCPUs (AMD EPYC).", "Our DFT code, r²SCAN single point with band energies (48 atoms, 48 k-points, bands at 4 k-points): 9 s on 16 vCPUs (AMD EPYC).", "Our DFT code, r²SCAN DFPT Γ-point phonons, permittivity and Born charges with their ground state (48 atoms, 24 k-points, further k-points of its own for the field's response): 74 s on 16 vCPUs (AMD EPYC).", "pydefect, finite-size charge corrections, 9 runs: 2 to 3 s each on 4 vCPUs, summing to 21 s.", "Its runs, timed or not, include those on the perfect crystal, and the semilocal search for the defect's structures."]}}